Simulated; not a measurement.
{"film": "amorphous In–Ga–Zn oxide (In:Ga:Zn = 10:1:1)", "defect": "one added H", "method": "Plane-wave PAW DFT in VASP 6.6.1, with the potentials In_d, Ga_d_GW, Zn, O and H, at 450 eV, in a periodic amorphous cell of about 72 metal atoms, made self-consistent at the one k-point (¼, ¼, ¼). Each run begins with a rough one in PBEsol, which in a charged cell gives a BRMIX warning, as it starts from neutral atoms. Every run is a single point at a structure that r²SCAN relaxed in our DFT code, in a cell that a learned potential had quenched. A defect's structure is a minimum from a search about one site. It needn't be the lowest there, nor its charge the stable one. The cell has one defect for about 100 O, and a uniform background cancels any charge. Its O are matched to the perfect film's by the least movement, which also names any vacant site, and a distance from the defect is from the nearest of that site and its H. r²SCAN and LAK are meta-GGAs, and HSE06 is a screened hybrid. A shift is a core electron's binding energy, as XPS sees it, less its element's mean in the perfect cell. An initial-state shift has no hole, and is that of the depth of r²SCAN's 1s level, for the metals too. A shift with the hole comes from the cost in total energy of taking an electron from one atom's O 1s, In 3d, Ga 2p or Zn 2p shell and out of the cell, while the valence electrons relax, without spin, and the atoms and the other core electrons are held. That cost less the 1s level's depth is set against its mean over eight O, or two atoms of that metal, drawn at random from the perfect cell, and the difference is added to the initial-state shift. A defect's cell is aligned with the perfect one on the levels of the half of the atoms that lie furthest from the defect. The atoms described are any hydroxyl's O, the nearest metal to any H on metal and, where electrons are trapped, the nearby metal or pair of metals whose spheres gain most s electrons in r²SCAN. Beside an H, those must also match the metals that hold the electrons in our DFT code. If that leaves no O or no metal, the most changed one is added, which is that within 4 Å whose 1s level the defect moves most, up or down. In, Ga and Zn count as bonded to O within 2.65, 2.35 and 2.5 Å, and to H within 2.45, 2.2 and 2.25, and H to O within 1.3.", "film's_making": "The film is modelled by 7 cubic, periodic and stoichiometric cells of 177 atoms, with no surface and no hydrogen of their own. A learned potential cooled each from a melt, at 30 K/ps from 1,900 to 700 K, at no pressure. Most compositions were cooled more slowly, but those like this one then tend to crystallise. 1 more of this film's cells was dropped for beginning to crystallise. r²SCAN relaxed the cells to zero pressure, though a cube keeps a shear stress of about 1 GPa, and aged them: it put a vacancy (neutral, and +2) or a proton at each O, or a hydride beside each metal atom, relaxed, undid that and relaxed again, and kept any form that was over 0.04 eV lower with no O–O or metal–metal bond. A wider search can still find lower ones. A sputtered or ALD film isn't made so, and its structure may differ.", "known_errors": "An initial-state shift can have the wrong sign beside a defect: in our first 450 or so defects, r²SCAN's hole added 0.4 to 1.0 eV at a hydroxyl, and took 0.3 to 1.0 eV from a metal with trapped electrons, 0.2 ± 0.1 from a hydride's metal and 0.1 ± 0.2 from an O beside a vacancy. Beside a charged defect that was alone, with no free carriers, the shifts would be roughly 0.2 eV higher for each positive charge and lower for each negative one, which can be 100% of them, and that isn't added. The few drawn atoms leave the zero of the shifts with a hole unsure by about 0.04 eV, or 8% of a shift of 0.5 eV. In five defects' cells, a cutoff of 600 eV or four k-points moved r²SCAN's shifts by at most 0.01 eV, or 2% of their mean size. Between gases, such shifts were within about 5% of those of PySCF with all electrons, though each metal had only two or three gases. No larger cell was tried, and no second code has repeated a film.", "lab_check": "Against hydroxyls' measured O 1s shifts in eight crystalline hydroxides and oxyhydroxides, r²SCAN's were 14% (0.16 eV) off on average, mostly too small, which passes our bar of 25%. LAK's and HSE06's were 12% off. In amorphous InGaZnO₄, ZnGa₂O₄ and ZnAl₂O₄, seven separations of O 1s from a metal's line, less the same in that metal's own oxide, were 92% (0.23 eV) off in r²SCAN, which misses that bar, though the sources themselves scatter by 0.1 to 0.3 eV. The shifts of metal–metal bonds in GaSe and InSe had the right sign and were 33% too small, but are too few for a test. No shift at a vacancy or a hydride was checked.", "series": "XPS shifts: added H atoms in amorphous In–Ga–Zn oxide (In:Ga:Zn = 10:1:1)", "cell": {"name": "cell 3, site 114", "atoms_with_no_defect": "In60 Ga6 Zn6 O105", "side_Å": 13.24, "film's_density_g/cm³": 6.57}, "charge": "+1", "hydrogen_is": "a hydroxyl", "atoms_within_4_Å_of_the_defect_or_described_below,_by_their_numbers_in_this_cell,_xyz_in_Å": "H 177: 0.00 0.00 0.00; O 134: 0.79 -0.67 0.06; O 144: -1.09 0.93 0.05; In 51: 1.76 -0.27 -1.77; In 35: -0.14 -2.16 1.38; O 140: -1.96 -1.69 0.34; In 7: -0.29 2.45 1.32; O 135: -0.36 -0.93 -2.64; O 173: 1.07 1.28 2.37; In 49: 2.61 -0.06 1.28; In 30: -2.53 0.09 1.44; O 86: 2.79 1.15 -0.36; In 34: -2.27 -1.38 -1.70; In 42: -1.93 2.07 -1.46; O 130: -1.15 -0.92 2.85; O 119: 1.66 -1.37 2.54; O 105: -0.23 3.47 -0.57; O 138: 1.44 1.47 -2.86; O 170: 0.83 -3.60 0.08; O 154: 3.36 -1.75 -0.18; O 114: -2.32 2.15 2.11; O 163: -3.24 0.52 -2.11; O 77: 1.88 -2.34 -2.53", "about_this_form": ["This form is a minimum in r²SCAN, but not in HSE06. Relaxing it in HSE06 in our DFT code led to another structure, with a move of 0.5 Å. All values here, HSE06's included, are at r²SCAN's structure.", "The film doesn't go back once this defect is undone, so its changes include a lasting rearrangement."], "atoms": [{"line": "O 1s of atom 134", "is": "a hydroxyl's O", "neighbours_(and_how_many_O_each_metal_has)": "In at 2.10 Å (6 O), In at 2.20 Å (6 O), In at 2.27 Å (6 O); H at 1.037 Å", "from_the_defect_Å": 1.04, "in_the_perfect_film": "In at 2.01 Å (5 O), Ga at 2.04 Å (5 O), In at 2.12 Å (6 O), In at 2.20 Å (5 O)", "moved_from_there_Å": 0.85, "initial-state_shift_in_r²SCAN_eV": 0.19, "of_which_the_change_from_the_perfect_film_eV": 0.47, "shift_with_the_hole_eV": {"r²SCAN": 0.79, "LAK": 0.88, "HSE06": 0.79}}, {"line": "In 3d of atom 30", "is": "the most changed metal within 4 Å", "neighbours": "O at 2.15, 2.17, 2.18, 2.18, 2.22 and 2.22 Å; nearest metal In at 3.14 Å", "from_the_defect_Å": 2.91, "in_the_perfect_film": "O at 2.08, 2.10, 2.16, 2.20, 2.24 and 2.52 Å; nearest metal In at 3.18 Å", "moved_from_there_Å": 0.16, "initial-state_shift_in_r²SCAN_eV": -0.34, "of_which_the_change_from_the_perfect_film_eV": -0.29, "shift_with_the_hole_eV": {"r²SCAN": -0.3, "LAK": -0.31, "HSE06": -0.31}}], "other_atoms_within_4_Å": {"columns": "the atom (and its neighbours), its distance from the defect in Å, its initial-state shift in r²SCAN, and the change in that from the perfect film, in eV", "rows": ["O 144 (In3, was In4) 1.43 -0.22 -0.15", "In 51 (6 O, was 5 O) 2.51 0.13 0.15", "In 35 (6 O) 2.57 0.05 0.02", "O 140 (In3) 2.61 -0.49 -0.27", "In 7 (5 O) 2.80 0.01 0.09", "O 135 (In4) 2.82 -0.21 -0.23", "O 173 (In4, was In3) 2.90 0.19 0.27", "In 49 (6 O, was 5 O) 2.90 0.27 -0.04", "O 86 (In2Ga) 3.04 -0.06 -0.04", "In 34 (5 O) 3.15 -0.14 -0.06", "In 42 (5 O) 3.18 -0.20 -0.06", "O 130 (In3Ga) 3.21 0.26 -0.04", "O 119 (In4) 3.32 -0.02 0.18", "O 105 (In4) 3.52 0.13 -0.08", "O 138 (In4) 3.53 0.08 -0.19", "O 170 (In3Ga) 3.70 0.56 0.41", "O 154 (In2Ga, was In3Ga) 3.79 0.38 0.07", "O 114 (In3) 3.80 -0.21 -0.18", "O 163 (In4) 3.90 0.02 -0.03", "O 77 (In3Ga, was In2Ga) 3.93 0.50 0.52"]}, "initial-state_shifts_in_r²SCAN_of_the_cell's_104_O_other_than_a_hydroxyl's": {"mean_change_from_the_perfect_film_of_the_14_within_4_Å_eV": 0.02, "greatest_eV": {"here": 1.21, "at_the_same_sites_in_the_perfect_film": 1.23}, "number_over_+0.8_eV": {"here": 1, "at_the_same_sites_in_the_perfect_film": 1}}, "rough_addition_to_the_shifts_beside_the_defect_if_it_were_alone,_with_no_background_or_free_carriers,_as_a_point_charge_in_the_film's_calculated_static_permittivity_eV": 0.17, "mean_seconds_for_one_hole_on_16_vCPUs,_with_the_last_two_starting_from_r²SCAN's_orbitals": {"the start in PBEsol": 304, "r²SCAN": 458, "LAK": 662, "HSE06": 2792}, "run_times": ["r²SCAN ground state, with core levels and field gradients, in VASP, 2 runs (177 to 178 atoms): 698 to 848 s each on 16 vCPUs (AMD EPYC).", "single points with a core hole in r²SCAN, then LAK, then HSE06, in VASP, 2 runs (178 atoms): 3,826 to 4,609 s each on 16 vCPUs (Intel Xeon).", "LAK ground state, with core levels and field gradients, in VASP (178 atoms): 759 s on 16 vCPUs (Intel Xeon).", "HSE06 ground state, with core levels and field gradients, in VASP (178 atoms): 3,440 s on 16 vCPUs (Intel Xeon)."]}